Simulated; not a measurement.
{"formula": "NiB", "space_group": "I4_1/amd", "property": "surface energy and work function", "of": {"face": "(0 0 1)", "termination": "Ni, with B at 0.58 Å beneath it as cut"}, "method": {"name": "r²SCAN on a slab", "program": "dft", "known_error": "In our r²SCAN tests, work functions were 0.2 eV too low on average and up to 0.7 (37 faces of 16 crystals), and five elements' mean surface energies within 21% of measurement; compounds' are untested."}, "notes": ["The slab has no spin, so any moment that Ni would take up at the face is left out.", "The surface stress is rough: in our test on one face of a metal, it went from 0.8 to 1.9 N/m with the mesh and the thickness.", "The cut breaks 46.3 Ni–Ni (2.56 Å) and 23.2 Ni–B (2.08 Å) bonds per nm², for the two new faces together.", "The slab is bare and stoichiometric. A learned potential (PET-OMat) chose its cut and starting positions, from which r²SCAN relaxed it. A reconstruction may have been missed, and no other thickness was tried."], "caution": "The crystal's structure or ground state is in some doubt; see the notes after the results.", "values": {"surface_energy_J_per_m2": 1.98, "work_function_eV": 5.15, "tensile_surface_stress_averaged_over_directions_N_per_m": 2.3, "outer_atoms_move_out_from_slab_middle_A": {"Ni": -0.15}}, "structure": {"origin_choice": 2, "cell": {"a": 2.938, "c": 14.663}, "sites": [["Ni", "8e", 0, 0.25, 0.0737], ["B", "8e", 0, 0.25, 0.2157]], "relaxed_in": "r²SCAN", "starting_structure": "a guess, made by putting other elements into another crystal's structure, and relaxing or resizing it with learned potentials", "slab": {"atoms": 16, "thickness_A": 14.7, "surface_cell": {"a": 2.94, "b": 2.94, "gamma": 90.0}}}, "ground_state": {"method": "r²SCAN", "program": "dft", "energy_above_hull_meV_per_atom": 20, "magnetic_order": "none"}, "notes_on_the_results": {"notes": ["The remaining notes are on the crystal's structure and ground state.", "Another structure of this formula, a measured one (COD 9008947) in space group Cmcm, lies 18 meV per atom below the crystal."]}, "run_times": {"this_property": ["The learned potential PET-OMat, first guess at the structure, which DFT may not use (8 atoms): 8 s on 4 vCPUs (Intel Xeon).", "The learned potential PET-OMat, screening and relaxations of candidate slabs, 4 runs (at most 112 atoms): from 26 s (1 face) to 3.1 min (12 faces) on 16 vCPUs, summing to 4.8 min.", "r²SCAN relaxation in a fixed cell, 3 runs (cell with vacuum): from 20 s (16 atoms, 169 k-points, 7 steps) to 69 s (32 atoms, 65 k-points, 7 steps) on 16 vCPUs (Intel Xeon), summing to 2.1 min.", "r²SCAN single point, 2 runs (cell with vacuum): 56 s (40 atoms, 104 k-points) and 56 s (32 atoms, 152 k-points) on 16 vCPUs (Intel Xeon).", "r²SCAN single point, 4 runs: from 53 s (16 atoms, 361 k-points, cell with vacuum) to 2.0 min (8 atoms, 3,496 k-points) on 4 vCPUs (Intel Xeon), summing to 5.9 min.", "Together these used 2.7 vCPU-hours.", "These runs were for 3 cuts of its faces together."]}}